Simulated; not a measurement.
{"formula": "La6ZnSn2", "space_group": "P-62m", "property": "magnetic ordering temperature, exchange couplings and magnons", "method": {"name": "r²SCAN linear response, with a classical Monte Carlo", "program": "The DFT code and UppASD 6.0.2"}, "notes": ["The spins are turned slightly, with all the electrons free to relax, and the energy is mapped on E = −Σ J e·e over pairs of unit vectors, so a positive J favours parallel spins.", "The Curie–Weiss temperature is much rougher than an ordering temperature, and can have the wrong sign where couplings compete.", "A coupling's neighbours are the number of such pairs that an atom of its first site has, on average.", "An element's sites are numbered as they come in the structure.", "The values leave out spin–orbit coupling.", "The remaining notes are on the crystal's structure and ground state.", "r²SCAN can give a metal moments that are too large, or that the real one lacks, and can choose the wrong order."], "caution": "Some of these results are doubtful; see the notes after them.", "structure": {"cell": {"a": 8.377, "c": 4.795}, "sites": [["La", "3f", 0.4378, 0, 0], ["La", "3g", 0.7802, 0, 0.5], ["Zn", "1a", 0, 0, 0], ["Sn", "2d", "1/3", "2/3", 0.5]], "relaxed_in": "r²SCAN", "starting_structure": "a calculated one from the Alexandria database"}, "values": {"curie_temperature_K": 135, "mean_field_temperature_K": 189, "curie_weiss_temperature_K": 189, "model_keeps_the_order": true, "magnon_bandwidth_meV": 194, "mean_spins_with_what_they_induce_μB": {"La1": 0.75}, "chief_couplings": [{"pair": "La1–La1", "distance_Å": 4.28, "neighbours": 4, "J_meV": 6.44}, {"pair": "La1–La1", "distance_Å": 4.79, "neighbours": 2, "J_meV": 7.36}, {"pair": "La1–La1", "distance_Å": 6.35, "neighbours": 2, "J_meV": -1.03}, {"pair": "La1–La1", "distance_Å": 6.43, "neighbours": 8, "J_meV": 1.55}, {"pair": "La1–La1", "distance_Å": 8.16, "neighbours": 2, "J_meV": 0.79}, {"pair": "La1–La1", "distance_Å": 9.59, "neighbours": 2, "J_meV": -1.32}, {"pair": "La1–La1", "distance_Å": 10.51, "neighbours": 4, "J_meV": -0.54}, {"pair": "La1–La1", "distance_Å": 10.51, "neighbours": 8, "J_meV": -0.09}]}, "ground_state": {"method": "r²SCAN", "program": "dft", "energy_above_hull_meV_per_atom": 6, "magnetic_order": "ferromagnetic"}, "notes_on_the_results": {"notes": ["No d or f shell in it has a moment of over 0.25 μB, so the model takes the atoms with the largest moments for its spins. Such moments needn't act as rigid spins, so its temperatures may be far off.", "In this calculation it is a metal. The moment on La2 (0.29 μB) counts as induced, and not as a spin. Induced moments are by Hirshfeld's partitioning.", "All of one atom's couplings add up to: La1 +48.9 meV. The model fades them out between 12 and 24 Å, and each sum is of the faded ones, though the chief couplings are given whole.", "In the model this order is stable against every small turn, so no spiral, canting or other order lies lower. But the DFT code, with all the couplings that its k-mesh gives and none faded out, warned that the order is unstable. So it is doubtful that the order holds, though the model keeps it.", "Moments this small change their size as they turn, which the model leaves out, so the temperatures may be wrong by a factor of two or more.", "The magnons are from linear spin-wave theory without anisotropy, and the stiffness D of ħω = Dq² is 393 meV Å², the geometric mean of three principal values that run from 230 to 510. That is an exchange stiffness A of 1.2 pJ/m. But the long waves depend too much on distant couplings for that to be given as a value. The higher magnons would be broadened by the electrons' spin flips. The model holds these small moments at a fixed size, so its magnons may be far off.", "The response is on a k-mesh of 396 points, with a smearing of 0.1 eV.", "A metal's distant couplings converge slowly. In our test on 142 metals of up to 16 atoms, by the force theorem, a k-mesh 1.5 times as fine, with the couplings faded out by 36 Å, changed the mean-field temperature by a median 1%. It changed those stiffnesses and magnon speeds that we would give as values by a median 3%, and one in ten by over 14%, and it reversed the order's stability against small turns in 9 of the metals.", "The remaining notes are on the crystal's structure and ground state.", "Started from a learned potential's guess instead, DFT relaxes the crystal into another form, with space group P-62m and 33.15 Å³ per atom, which is 4 meV per atom lower."]}, "run_times": {"this_property": ["r²SCAN single point (9 atoms, 96 k-points, spin-polarised, light settings): 24 s on 4 vCPUs (AMD EPYC).", "r²SCAN single point with exchange couplings (9 atoms, 396 k-points, spin-polarised): 9.9 min on 60 vCPUs (Intel Xeon).", "UppASD, classical Heisenberg Monte Carlo temperature scan with the model's ground state and spin waves (3 spins and 870 couplings per cell, supercells of some thousands of spins): 3.9 min on 2 vCPUs (AMD EPYC).", "Together these used 10 vCPU-hours."]}}